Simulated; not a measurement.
{"formula": "Y4CuPSe2", "space_group": "P2/m", "property": "optical response and colour of a metal", "method": {"name": "r²SCAN", "program": "dft", "known_error": "In our tests on 21 metals, its reflectance near 633 nm missed the measured one by 4 percentage points in the median, but by 19 to 28 in copper, TiN and AuAl₂, and in an earlier test by 38 in VN."}, "notes": ["The spectrum is that of independent particles, without local fields or spin–orbit coupling. The free electrons' damping isn't calculated, but taken as 0.1 eV. The transitions between bands are smeared by 0.1 eV, and their lifetimes, which would smooth peaks and dips, are left out.", "A reflectance is a flat surface's at normal incidence, and the colour is that of its mirror reflection in daylight. They and ε are means over polarisations. The film is free-standing and has that mean ε, and the sunlight is AM1.5G. The sphere is far smaller than the wavelength, and a value for a range is a mean over photon energy. The dip is the lowest clear local minimum from 390 to 750 nm, and its place is only rough.", "The lowest plasmon is taken as the first energy at which ε₁ rises through zero with an ε₂ under 2, or under 5 if that zero is sharp. The strongest peak of energy loss can lie far higher. Over 8 eV ε₁ often grazes zero, so the plasmon can be many eV wide, and another zero could have counted. Its energy hasn't been tested against measurement."], "values": {"unscreened_plasma_energy_of_free_electrons_eV": 2.63, "least_unscreened_plasma_energy_over_polarisations_eV": 2.2, "polarisation_of_plasmon_and_onset": "in the direction in which the crystal conducts best", "lowest_plasmon_eV": 15.85, "interband_onset_eV": null, "reflectance_percent": {"450 nm": 31, "550 nm": 24, "633 nm": 25, "650 nm": 28}, "permittivity_at_633_nm": {"ε1": 1.4, "ε2": 4.7}, "dip_in_reflectance": {"wavelength_nm": 580, "reflectance_percent": 22}, "interband_ε2": {"0.5 eV": 46, "0.75 eV": 33, "1 eV": 20, "1.25 eV": 11, "1.5 eV": 8.5, "2 eV": 4.5, "3 eV": 7.8, "5 eV": 7.0}, "colour_CIELAB": {"L*": 57, "a*": 3, "b*": -9, "C*": 9}, "sunlight_absorbed_by_an_opaque_piece_percent": 57, "daylight_through_a_10_nm_film_percent": 59, "width_of_hyperbolic_range_eV": 0.0, "absorption_of_a_small_sphere_in_water_um2_per_um3": {"400 to 700 nm": 18, "700 to 1350 nm": 14}, "mean_interband_ε2_from_800_to_2500_nm": 22}, "structure": {"cell": {"a": 7.002, "b": 3.992, "c": 7.107, "beta": 108.58}, "sites": [["Y", "2m", 0.2582, 0, 0.7663], ["Y", "2n", 0.2474, 0.5, 0.2382], ["Cu", "1a", 0, 0, 0], ["P", "1e", 0.5, 0.5, 0], ["Se", "1f", 0, 0.5, 0.5], ["Se", "1g", 0.5, 0, 0.5]], "relaxed_in": "r²SCAN", "starting_structure": "a calculated one from the Alexandria database"}, "ground_state": {"method": "r²SCAN", "program": "dft", "energy_above_hull_meV_per_atom": 69, "magnetic_order": "none"}, "notes_on_the_results": {"notes": ["The free electrons' plasma energy is 2.63 eV (2.9 nearly perpendicular to the bc plane, 2.8 at 3° from c and 2.2 along b). The plasmon is given for light polarised in the direction in which the crystal conducts best. That polarisation's ε₁ first rises through zero at 1.76 eV, but with an ε₂ of 5.9 that is too damped to count as a plasmon. The lowest zero that is sharp, or has little loss, is the plasmon at 15.85 eV.", "Up to 8 eV, the mean ε₂ of the transitions between bands has local peaks of 7.9 at 3.0 eV and 7.6 at 5.7 eV. For light polarised in the direction in which the crystal conducts best, the ε₂ of the transitions between bands is already over 1 at 0.3 eV, the lowest energy that is looked at, so no onset is given. A clear window, in which it stays under 1 just above the plasmon, is looked for only where the plasmon lies under 5 eV.", "At 633 nm, depending on the polarisation, the reflectance runs from 23 to 29%, a contrast of 6 points.", "Between 0.5 and 5 eV, a small sphere of it in water absorbs with its most prominent peak at 1.84 eV, where its cross-section for each volume is 25 μm² per μm³ and ε is −1.4 + 6.0i for the polarisation that absorbs most. By 5 eV that cross-section has risen further, to 38. The sphere's plasmon needs ε₁ near −3.5 and a small ε₂.", "From 6.31 eV to 7.05 eV, ε₁ is negative for one polarisation and positive for another, and that is the widest of several such stretches. But to count as hyperbolic it has to be larger in size than ε₂ in both, and no such range is 0.05 eV wide. Within that stretch it comes nearest at 6.83 eV, where ε is −0.66 + 6.3i along b and 0.71 + 6.9i nearly perpendicular to the ab plane."]}, "run_times": {"this_property": ["r²SCAN single point with independent-particle optics (8 atoms, 324 k-points, 124 bands, k·p interpolation between the k-points): 91 s on 4 vCPUs (AMD EPYC)."]}}